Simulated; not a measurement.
{"formula": "Rb3NbSe4", "space_group": "I-43m", "property": "effective masses", "method": {"name": "r²SCAN+rVV10 without spin–orbit coupling or phonons, as the bare bands' conductivity masses, averaged over each edge's carriers at 300 K", "program": "The DFT code and BoltzTraP2 26.3.1", "known_error": "In our tests against HSE06 with spin–orbit coupling, r²SCAN's mean masses were 8% off for the electrons of 12 semiconductors and 13% off for the holes of nine, which were mostly too light."}, "notes": ["The distance to the next band is the least at one k-point, among the states within 0.1 eV of the edge.", "Spin–orbit coupling splits a degenerate valence top, and in our tests on nine cubic crystals made the holes' density-of-states mass 1.8 times lighter.", "The remaining notes are on the crystal's structure and ground state.", "The gap in r²SCAN+rVV10 is typically 20 to 30% too narrow, by our tests."], "caution": "The crystal's structure or ground state is in some doubt; see the notes after the results.", "structure": {"cell": {"a": 8.234}, "sites": [["Rb", "6b", 0, 0.5, 0.5], ["Nb", "2a", 0, 0, 0], ["Se", "8c", 0.1694, 0.1694, 0.1694]], "relaxed_in": "r²SCAN+rVV10", "starting_structure": "a calculated one, made by putting other elements into a structure from the Materials Project or the Crystallography Open Database and relaxing it with the learned potential PET-OMat"}, "values": {"electron_mass_mₑ": 1.1, "electron_density_of_states_mass_mₑ": 1.7, "effective_density_of_conduction_states_at_300_K_per_cm3": 5.3e+19, "conduction_bottom_at": "H", "distance_to_the_next_conduction_band_eV": 0.0, "hole_mass_mₑ": 1.5, "hole_density_of_states_mass_mₑ": 3.0, "effective_density_of_valence_states_at_300_K_per_cm3": 1.3e+20, "valence_top_at": "H", "distance_to_the_next_valence_band_eV": 0.0}, "ground_state": {"method": "r²SCAN+rVV10", "program": "dft", "energy_above_hull_meV_per_atom": 50, "magnetic_order": "none"}, "notes_on_the_results": {"notes": ["Two bands meet at the conduction bottom, to within 5 meV.", "Three bands meet at the valence top, to within 5 meV.", "The remaining notes are on the crystal's structure and ground state.", "The crystal lies 50 meV per atom above another structure of this formula, one built by analogy with a form of Rb₃NbO₄, in space group Pnma."]}, "run_times": {"this_property": ["r²SCAN+rVV10 single point with band energies, 3 runs (8 atoms, 32 k-points): from 12 s (bands at 16 k-points) to 35 s (bands at 61 k-points) on 4 vCPUs (Intel Xeon), summing to 69 s.", "r²SCAN+rVV10 single point with band energies, 2 runs (8 atoms, 32 k-points, bands at 320 k-points): 15 s each on 16 vCPUs.", "BoltzTraP2, band interpolation and Boltzmann transport (8 atoms, 5 bands, 97 irreducible k-points): 2 s on 4 vCPUs (AMD EPYC).", "Together these used 13 vCPU-minutes."]}}